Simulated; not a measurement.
{"title": "Diffusion of Bi through TaC, by C vacancies", "series": ["Bi in conducting carbides, on a non-metal's site", "Guests in TaC, on the C site"], "method": "Plane-wave PAW DFT in our DFT code, in a neutral periodic cell of the ideal crystal, of fixed size, at 0 K, with no zero-point energy or spin–orbit coupling. The learned potential PET-OMat-S 1.0 proposed starting structures, and gives none of the values. r²SCAN relaxed them with quicker settings: a 2×2×2 k-mesh, a smearing of 0.2 eV, coarser grids, larger cores for a host's late metals, and plane waves that fade out around 390 eV. r²SCAN's energies are single points at those structures, on a 5×5×5 mesh (interpolated from a coarser one) with that cutoff at 390 eV and a search for lower electronic and magnetic states, and are extrapolated from a smearing of 0.1 eV to none. PBEsol, RPBE and optB86b-vdW gave single points on the coarse mesh, with spin only where r²SCAN has moments and with those structures stretched to each one's own lattice, and take r²SCAN's correction for the mesh. Tantalum has 13 valence electrons.", "search": "The potential found 5 forms and tried 77 paths between them. r²SCAN then made 6 relaxations, screened the saddles that could matter by single points, and made 7 climbing-image elastic bands, from bent starts. No saddle's vibrations were calculated. The search allows one vacancy, within 5.7 Å of the guest, and at most one host atom on a wrong site, so it leaves out clusters of vacancies. This is diffusion through the perfect lattice, while in a real film grain boundaries are often much faster.", "definitions": "The migration barrier is the highest saddle of the lowest path found on which the guest can travel without end, over the defect's lowest form. The pair has to travel as a whole, so the vacancy must also get round the guest, or leave it and come back. A binding energy is positive where the two attract. The activation energies are the highest saddle over the lone guest on its site, with and without the cost of making the vacancy, and hold at low temperature while few guests are paired. But where a vacancy costs less than the binding energy, most guests on these sites are paired in equilibrium, so the one with equilibrium vacancies counts from the pair, and equals the migration barrier. Clusters aren't allowed for. A guest that prefers another sort of site has to pay that difference too. A removed host atom goes to a reservoir at either of two limits. Each is where the host meets that pure element (body-centred cubic Ta; diamond) or, if that comes first, where the other element's vacancies cost nothing. Each method has its own limits, which are named as in r²SCAN. These are outer bounds, which ignore antisites, the host's other compounds and any that the guest would form. A relaxation volume is by how much the defect would swell a free crystal, and directions are on the conventional cell's three axes.", "known_errors": "Against measurements, the main method's activation energies with equilibrium vacancies, taken at a pure element's chemical potential or midway between the two and not at these records' narrower limits, were 51% off on average (2.25 eV, and at worst 101% too high, for Mo in MoSi₂) for 10 cases in TiC, ZrC, NbC, NiAl, MoSi₂, TiSi₂, CoSi₂ and TiN, and 9 were too high. That misses our mark for the values. The other functionals erred alike. The cell's size and the search's limits explain a part. The rest, which wasn't tested, is probably that real samples are off stoichiometry, and diffuse by clusters of defects or along boundaries. So diffusion in a real film may be many decades faster. The barrier wasn't checked apart from the other terms. In tests, a final mesh 1.6 times as dense moved 9 barriers by 0.01 eV on average (0.4% of their size, and 0.03 eV at most), and 21 vacancies' formation energies by 0.03 eV on average (1.4% of their size, and 0.13 eV at most). Cells of twice the size moved 14 barriers by 0.09 eV on average (3.0% of their size, and 0.39 eV at most), and 12 vacancies' formation energies by 0.07 eV on average (2.3% of their size, and 0.29 eV at most). VASP in our DFT code's place moved 7 barriers by 0.01 eV on average (0.3% of their size, and 0.02 eV at most), and 4 vacancies' formation energies by 0.01 eV on average (0.3% of their size, and 0.02 eV at most). The search can miss a lower path or form. Of 53 routes that a test searched again, twice as hard and with other potentials, 4 ended with a saddle or a resting form over 0.1 eV lower, and 2 with one that much higher, by up to 23% of the barrier. Binding energies are less sure in proportion. The denser mesh moved 7 of them by 0.03 eV on average (9% of their size, and 0.06 eV at most), and the larger cells moved 10 by 0.04 eV (10%, and 0.14 eV at most).", "doubts": ["Some of these results are doubtful; see the notes after them."], "host": {"name": "TaC", "structure": "rock salt", "space_group": "Fm-3m (225)", "r²SCAN lattice constants, Å": [4.462, 4.462, 4.462], "r²SCAN bulk modulus, GPa": 336, "supercell": "128 sites, at least 12.62 Å from their images", "formation energy, eV per atom": {"r²SCAN": -0.74, "PBEsol": -0.68, "RPBE": -0.65, "optB86b-vdW": -0.7}, "r²SCAN mean Bader charges, e": {"Ta": 2.01, "C": -2.01}, "r²SCAN chemical potentials, in eV from the pure elements'": {"Ta-rich (where C vacancies cost nothing)": {"Ta": -0.85, "C": -0.63}, "C-rich": {"Ta": -1.48, "C": 0.0}}}, "values": {"migration barrier, eV": {"r²SCAN": 4.0, "PBEsol": 4.05, "RPBE": 3.7, "optB86b-vdW": 4.02}, "vacancy's formation energy, eV": {"against pure C": {"r²SCAN": 0.63, "PBEsol": 0.43, "RPBE": 0.42, "optB86b-vdW": 0.6}, "Ta-rich (where C vacancies cost nothing)": {"r²SCAN": 0.0, "PBEsol": 0.0, "RPBE": 0.0, "optB86b-vdW": 0.0}, "C-rich": {"r²SCAN": 0.63, "PBEsol": 0.43, "RPBE": 0.42, "optB86b-vdW": 0.6}}, "activation energy with equilibrium vacancies, eV": {"Ta-rich (where C vacancies cost nothing)": {"r²SCAN": 4.0, "PBEsol": 4.05, "RPBE": 3.7, "optB86b-vdW": 4.02}, "C-rich": {"r²SCAN": 4.11, "PBEsol": 4.05, "RPBE": 3.7, "optB86b-vdW": 4.07}}, "binding energy of the lowest pair, eV": {"r²SCAN": 0.52, "PBEsol": 0.47, "RPBE": 0.47, "optB86b-vdW": 0.54}, "activation energy at a fixed concentration of vacancies, eV": {"r²SCAN": 3.48, "PBEsol": 3.58, "RPBE": 3.22, "optB86b-vdW": 3.48}, "r²SCAN binding energy of a pair 5.46 Å apart, partly with the quicker settings, eV": 0.23, "the path's highest hop that moves the guest": {"in which": "the guest moves 2.94 Å", "its top over the lowest pair, eV": {"r²SCAN": 3.8, "PBEsol": 3.76, "RPBE": 3.5, "optB86b-vdW": 3.77}}, "directions": "That barrier is for travel in all three dimensions.", "agreement": "r²SCAN, PBEsol, RPBE and optB86b-vdW put the migration barrier from 3.70 to 4.05 eV, a spread of 9% of r²SCAN's value."}, "rates": {"about": "Each is log₁₀ of a rate in s⁻¹, as ν exp(−E/kT) with that functional's energy. ν is 12 THz, the frequency in a sine-shaped well of the limiting hop's r²SCAN height, length and mass. That leaves out the entropy and the number of equivalent hops, which can add two or more decades, and an error of 0.1 eV is 0.75 decades at 400 °C.", "one pair's passages over the highest saddle": {"100 °C": {"r²SCAN": -41.0, "PBEsol": -41.6, "RPBE": -36.9, "optB86b-vdW": -41.2}, "400 °C": {"r²SCAN": -16.9, "PBEsol": -17.2, "RPBE": -14.6, "optB86b-vdW": -17.0}, "800 °C": {"r²SCAN": -5.7, "PBEsol": -5.9, "RPBE": -4.3, "optB86b-vdW": -5.8}}}, "the lowest form, in r²SCAN": {"form": "The guest is on a site of C, 0.2 Å from its centre. Empty site: C (4.3 Å from the guest).", "guest's nearest atoms' distances, Å": {"Ta": [2.57, 2.57, 2.57, 2.57, 2.57, 2.65], "C": [3.03, 3.03, 3.03, 3.03, 3.18, 3.19, 3.19, 3.19, 3.32, 3.32, 3.32, 3.32]}, "guest's Bader charge, e": -0.71, "guest's Bader volume, Å³": 19.7, "guest's moment, μB": 0.0, "relaxation volume, Å³": 19.8, "atoms around the guest (x y z from it, Å)": "Ta -0.25 2.56 0.00; Ta -0.25 0.00 2.56; Ta -0.24 0.00 -2.56; Ta -0.24 -2.56 0.00; Ta 2.57 0.00 0.00; Ta -2.65 -0.01 -0.01; C 2.05 2.23 0.00; C 2.05 0.00 2.23; C 2.05 0.00 -2.24; C 2.05 -2.24 0.00; C -0.20 2.25 2.25; C -0.20 2.25 -2.25; C -0.20 -2.25 2.25; C -0.20 -2.25 -2.25; C -2.44 0.00 -2.25; C -2.44 -2.25 0.00; C -2.44 2.25 0.00; C -2.44 0.00 2.25"}, "the highest saddle, in r²SCAN": {"on a hop in which": "an atom of C moves 3.15 Å", "guest's nearest atoms' distances, Å": {"Ta": [2.52, 2.54, 2.54, 2.65, 2.65, 2.73], "C": [2.74, 3.01, 3.16, 3.17, 3.18, 3.18]}, "guest's Bader charge, e": -0.73, "guest's Bader volume, Å³": 20.6, "guest's moment, μB": 0.0, "relaxation volume, Å³": 29.6, "atoms around the guest (x y z from it, Å)": "Ta -0.47 -0.50 2.42; Ta -0.14 2.47 -0.54; Ta 2.48 -0.15 -0.54; Ta -2.62 -0.18 -0.37; Ta -0.15 -2.62 -0.36; Ta -0.14 -0.16 -2.73; C 1.09 0.75 2.41; C 2.12 2.11 -0.34; C -2.34 2.10 -0.32; C -2.49 -0.17 1.95; C -0.15 -2.50 1.96; C 2.11 -2.36 -0.32; C -0.12 2.10 -2.61; C 2.12 -0.14 -2.60; C -2.38 -2.39 -0.33; C -2.36 -0.14 -2.55; C -0.12 -2.38 -2.55"}, "path": {"about": "Energies here are r²SCAN's with the quicker settings, over form A, which is the lowest with the final ones. These hops can be repeated without end, and each round advances the guest by 1.58 Å along [1 0 1] on average.", "forms": {"A": {"energy, eV": 0.0, "form": "The guest is on a site of C, 0.2 Å from its centre. Empty site: C (4.3 Å from the guest)."}, "B": {"energy, eV": 0.43, "form": "The guest is on a site of C, 0.11 Å from its centre. Empty site: C (3.0 Å from the guest)."}}, "hops": [{"from": "B", "to": "B", "in which": "an atom of C moves 3.15 Å", "top, eV": 3.79}, {"from": "B", "to": "B", "in which": "the guest moves 2.94 Å", "top, eV": 3.6}]}, "notes_on_the_results": {"doubts": ["In r²SCAN the guest and a vacancy on the C sites still attract by 0.23 eV when 5.46 Å apart. If that comes from the cell's size, that site's solution, binding and activation energies are off by up to as much."]}, "run_times": ["r²SCAN relaxation of the perfect supercell, in our DFT code (128 atoms): 65 s on 16 vCPUs (AMD EPYC).", "r²SCAN single points at the full cutoff, on the fine mesh with a search for lower electronic states, and on the coarse mesh, in our DFT code, 2 runs (127 to 128 atoms): 639 to 843 s each on 16 vCPUs (AMD EPYC).", "single points in PBEsol, RPBE, optB86b-vdW, in our DFT code, 2 runs (127 to 128 atoms): 100 s each on 8 vCPUs (AMD EPYC).", "relaxations of a reference crystal or molecule in each functional, in our DFT code, 8 runs (1 to 8 atoms): 4 to 50 s each on 8 vCPUs (AMD EPYC, Intel Xeon 6975P-C).", "a search for forms and paths with the learned potential PET-OMat-S 1.0, which only proposes structures (127 atoms): 1,463 s on 8 vCPUs (AMD EPYC).", "a stretch of the search for the lowest path, which is many r²SCAN relaxations and elastic bands, in our DFT code (127 atoms): 118 s on one H100.", "r²SCAN single points at the full cutoff, on the fine mesh with a search for lower electronic states, and on the coarse mesh, in our DFT code, 4 runs (127 to 128 atoms): 28 to 31 s each on one H100.", "single points in PBEsol, RPBE, optB86b-vdW, in our DFT code, 2 runs (127 to 128 atoms): 12 to 17 s each on one H100.", "a search for single sites' forms with the learned potential PET-OMat-S 1.0, which only proposes structures, 2 runs (127 to 128 atoms): 67 to 240 s each on 4 vCPUs (AMD EPYC, Intel Xeon).", "r²SCAN relaxations of one site, in our DFT code, 2 runs (127 to 128 atoms): 63 to 107 s each on 8 vCPUs (AMD EPYC, AMD EPYC 9755)."]}